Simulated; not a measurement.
{"formula": "Ba2ZrS4", "space_group": "I4/mmm", "property": "Seebeck coefficient against doping and temperature", "of": {"carriers": "holes"}, "method": {"name": "Boltzmann equation at a constant relaxation time, on r²SCAN's bands with spin–orbit coupling and without rVV10", "program": "The DFT code and BoltzTraP2 26.3.1", "known_error": "In our tests on 18 doped crystals with gaps under 1 eV in r²SCAN, it missed 76 measured coefficients by 24 μV/K in the median, and nine in ten by under 100."}, "notes": ["BoltzTraP2 interpolated the bands from 202 k-points that symmetry leaves distinct, and misses further points near the edges by about 2 meV.", "Each mass is that of one parabolic band with as many holes and the same conductivity or Seebeck coefficient. Those are of the holes alone, and count the undoped crystal's own among them.", "The values without an axis are for grains of all orientations side by side.", "While one sign of carrier conducts, the coefficient depends on how the relaxation time changes with energy, and not on its length. The second set of values has scattering in proportion to the density of states, which in doped crystals missed measurements by more, nearly always falling short, and sometimes had the wrong sign.", "Doping only moves the Fermi level in the static crystal's bands, which is crude at 10²¹ per cm³. Phonon drag and polarons are left out, and whether the crystal can be so doped or so heated isn't calculated."], "caution": "Some of these results are doubtful; see the notes after them.", "structure": {"cell": {"a": 4.959, "c": 15.761}, "sites": [["Ba", "4e", 0, 0, 0.3582], ["Zr", "2a", 0, 0, 0], ["S", "4c", 0, 0.5, 0], ["S", "4e", 0, 0, 0.1636]], "relaxed_in": "r²SCAN+rVV10", "starting_structure": "a calculated one from the Materials Project"}, "values": {"net_doping_per_cm3": [1e+18, 1e+19, 1e+20, 1e+21], "seebeck_coefficient_microvolt_per_K": {"300 K": [593, 396, 209, 88], "600 K": [708, 514, 320, 151], "900 K": [-123, 535, 383, 198]}, "seebeck_coefficient_with_scattering_by_density_of_states_microvolt_per_K": {"300 K": [532, 335, 149, -2], "600 K": [601, 429, 234, 61], "900 K": [-549, 156, 296, 120]}, "seebeck_coefficient_by_axis_microvolt_per_K": {"a": {"300 K": [591, 394, 206, 94], "600 K": [714, 525, 332, 172], "900 K": [-341, 504, 406, 224]}, "c": {"300 K": [595, 397, 211, 84], "600 K": [704, 506, 311, 135], "900 K": [731, 562, 365, 176]}}, "conductivity_over_relaxation_time_1e18_per_ohm_m_s": {"300 K": [0.027, 0.27, 2.7, 21], "600 K": [0.02, 0.2, 1.9, 16], "900 K": [0.055, 0.15, 1.4, 12]}, "conductivity_over_relaxation_time_by_axis_1e18_per_ohm_m_s": {"a": {"300 K": [0.017, 0.16, 1.6, 12], "600 K": [0.012, 0.12, 1.2, 10], "900 K": [0.065, 0.1, 0.94, 8.5]}, "c": {"300 K": [0.049, 0.49, 4.8, 39], "600 K": [0.035, 0.35, 3.4, 27], "900 K": [0.033, 0.24, 2.3, 19]}}, "undoped_seebeck_coefficient_microvolt_per_K": {"600 K": -502, "900 K": -377}, "undoped_seebeck_coefficient_with_scattering_by_density_of_states_microvolt_per_K": {"600 K": -785, "900 K": -542}, "undoped_seebeck_coefficient_by_axis_microvolt_per_K": {"a": {"600 K": -688, "900 K": -477}, "c": {"600 K": 1035, "900 K": 784}}, "undoped_conductivity_over_relaxation_time_1e18_per_ohm_m_s": {"600 K": 0.0023, "900 K": 0.075}, "undoped_conductivity_over_relaxation_time_by_axis_1e18_per_ohm_m_s": {"a": {"600 K": 0.0031, "900 K": 0.1}, "c": {"600 K": 0.00074, "900 K": 0.018}}, "undoped_carriers_of_each_sign_per_cm3": {"600 K": 2.1e+16, "900 K": 7.5e+17}, "fermi_level_below_the_valence_band_top_eV": {"300 K": [-0.11, -0.05, 0.02, 0.13], "600 K": [-0.3, -0.18, -0.06, 0.09], "900 K": [-0.49, -0.34, -0.16, 0.04]}, "conductivity_mass_in_electron_masses": {"300 K": [1.0, 1.0, 1.1, 1.3], "600 K": [1.4, 1.4, 1.4, 1.8], "900 K": [2.0, 2.0, 2.0, 2.3]}, "seebeck_mass_in_electron_masses": {"300 K": [2.2, 2.2, 2.2, 3.1], "600 K": [2.7, 2.7, 2.8, 3.1], "900 K": [3.0, 3.0, 3.0, 3.2]}, "highest_power_factor_over_relaxation_time_1e10_W_per_m_K2_s": {"300 K": 16, "600 K": 36, "900 K": 48}, "doping_at_that_power_factor_per_cm3": {"300 K": 1e+21, "600 K": 9e+20, "900 K": 1e+21}, "seebeck_coefficient_at_that_power_factor_microvolt_per_K": {"300 K": 88, "600 K": 158, "900 K": 198}, "with_a_coefficient_of_at_least_100_microvolt_per_K": {"highest_power_factor_over_relaxation_time_1e10_W_per_m_K2_s": {"300 K": 16}, "doping_at_that_power_factor_per_cm3": {"300 K": 7e+20}, "seebeck_coefficient_at_that_power_factor_microvolt_per_K": {"300 K": 101}}, "gap_of_these_bands_eV": 0.9}, "ground_state": {"method": "r²SCAN+rVV10", "program": "dft", "energy_above_hull_meV_per_atom": 0, "magnetic_order": "none"}, "notes_on_the_results": {"notes": ["The undoped crystal's own electrons and holes change the coefficient by 10 μV/K or more up to 10¹⁹ per cm³ at 900 K, and the second set's often at heavier doping and lower temperature too. Those values, of which some even have their sign reversed, hang on the gap, and on giving electrons and holes the same relaxation time. r²SCAN usually makes a gap too narrow. HSE06 gives these bands a gap of 1.35 eV.", "The bands have a gap of 0.90 eV, against a gap of 0.90 eV without spin–orbit coupling.", "Within 0.3 eV of their top, the valence bands have maxima at the zone-boundary point k = (0.5, 0.5, 0) (2 valleys), at Γ (one valley, 0.11 eV lower), at Γ (one valley, 0.14 eV lower), at a point near k = (0.32, 0, 0.99) (4 valleys, 0.18 eV lower) and further off at other points. Here k is in the reciprocal axes of the conventional cell. Valleys with a barrier of under 15 meV between them count as one.", "The undoped values hang on the gap, and the coefficient above all on the assumption that electrons and holes have the same relaxation time. At 600 K they hold only for a perfect crystal, since a real one's defects can outnumber so few carriers. At 300 K the gap is too wide for the sums to give them.", "The highest power factor is sought among the dopings of 10¹⁷ to 10²¹ per cm³ that give the coefficient the carriers' own sign, and leave the Fermi level within 0.5 eV of the gap. At 300 and 900 K it is still rising at one of those limits. At 300 K its coefficient is under 100 μV/K in size, so the carriers' own conduction of heat would leave a poor thermoelectric.", "The remaining notes are on the crystal's structure and ground state.", "At its size, the gap in r²SCAN+rVV10 is typically 20 to 40% too narrow, by our tests, and can be under half the real one."]}, "run_times": {"this_property": ["r²SCAN single point, 2 runs (7 atoms): 6 s (75 k-points) and 11 s (243 k-points) on 4 vCPUs (AMD EPYC).", "r²SCAN single point with band energies, 2 runs (7 atoms, 147 k-points): 9 s (bands at 7 k-points) and 12 s (bands at 66 k-points) on 4 vCPUs (AMD EPYC).", "r²SCAN+SOC single point with band energies, 3 runs (7 atoms, 100 k-points): from 7 s (bands at 30 k-points) to 21 s (bands at 123 k-points) on 16 vCPUs (AMD EPYC), summing to 45 s.", "BoltzTraP2, band interpolation and Boltzmann transport (7 atoms, 9 bands, 202 irreducible k-points): 5 s on 4 vCPUs (Intel Xeon).", "BoltzTraP2, band interpolation and search for valleys (7 atoms, 9 bands, 202 irreducible k-points): 2 s on 4 vCPUs (Intel Xeon).", "Together these used 15 vCPU-minutes."]}}